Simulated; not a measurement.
{"formula": "Sc2Fe3Cu", "space_group": "P6_3/mmc", "property": "Bader charges", "method": {"name": "r²SCAN, with Bader's analysis of the density", "program": "our DFT code", "known_error": "In our tests on over 100 crystals, our DFT code's and VASP's mean charges of an element differed by 0.01 e in the median, and by about 0.3 e at most, in perchlorates, where our DFT code's match a calculation with all the electrons."}, "notes": ["A Bader charge is not an oxidation state: in a salt it's usually smaller, and in an alloy it also counts how the atoms share the space.", "Our own script averages the atoms' charges, and gives any maximum of the density on a bond between two like atoms of a non-metal or metalloid to those atoms.", "Electrons between the atoms, as in an electride, count as an atom's unless the density has a maximum there.", "The remaining notes are on the crystal's structure and ground state.", "r²SCAN puts the magnetic metals Cr, Fe and Co too low in energy beside many of their compounds, so one that has been made can seem unstable, most of all where that element is among its competing phases.", "r²SCAN can give a metal moments that are too large, or that the real one lacks, and can choose the wrong order."], "values": {"mean_charges_e": {"Sc": 1.43, "Fe": -0.64, "Cu": -0.93}, "mean_basin_volumes_Å3": {"Sc": 11.3, "Fe": 16.4, "Cu": 16.7}}, "structure": {"cell": {"a": 4.957, "c": 8.315}, "sites": [["Sc", "4f", "1/3", "2/3", 0.0638], ["Fe", "6h", 0.83, 0.66, 0.25], ["Cu", "2a", 0, 0, 0]], "relaxed_in": "r²SCAN", "starting_structure": "a calculated one from the Alexandria database"}, "ground_state": {"method": "r²SCAN", "program": "our DFT code", "energy_above_hull_meV_per_atom": 66, "magnetic_order": "ferrimagnetic"}, "run_times": {"this_property": ["Our DFT code, r²SCAN single point with Bader charges (12 atoms, 600 k-points, spin-polarised): 39 s on 16 vCPUs (Intel Xeon)."]}}